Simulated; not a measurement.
{"step": "Ru(chd)(CO)2* → Ru(CO)2* + chd*", "abbreviations": {"chd": "1,3-cyclohexadiene, C6H8"}, "face": "Ru(10-15)", "about": "Part of a network of reactions for the thermal atomic layer deposition of Ru on itself. The slab was cut from the crystal at rev-vdW-DF2's lattice (a = 2.711, c = 4.276 Å), and is 7.2 Å thick, with its lowest 50% of atoms held. It has narrow (0001) terraces, between steps of both close-packed sorts. In rev-vdW-DF2's tests of this slab with Cl, CO and an adatom, a finer k-mesh than the energies' moved an energy of adsorption by up to 0.01 eV (0.6%), a wider cell (where the site was the same) by 0.01 eV (0.6%), and more held layers by 0.13 eV (7.0%), where the percentages are of those energies' mean size.", "method": "Plane-wave PAW DFT in our DFT code. rev-vdW-DF2 made the structures and vibrations, from starts that learned potentials proposed, and r²SCAN+rVV10, optB88-vdW and RPBE are single points on those structures. optB88-vdW is close kin to rev-vdW-DF2, so their agreement shows little, and RPBE has no dispersion, so it binds large fragments too weakly. A star marks what is adsorbed. Each fragment is alone in its cell on a clean face, where a film that grows is crowded and rough. Energies are electronic, with no zero-point energy unless they say so. The slab is Ru100, with its lowest 50 atoms held, in a cell of 1.69 nm² by 25 Å, with a dipole correction. Its k-mesh is 2×2 shifted for structures and 2×2 shifted for energies, which are extrapolated from a Gaussian smearing of 0.2 eV. Each energy had a search for lower electronic states. rev-vdW-DF2's also tested for a magnet, and the other methods have spin only where it found one. Wavenumbers are with the slab held still, so by the reduced mass the stretch of a bond to one of its atoms is too low, by up to about half where that atom is much the lighter. Reactants and products are each at their lowest found, and apart, from runs that aren't among those timed here. Atoms count as bonded within 1.22 times the sum of their covalent radii plus 0.1 Å, and hollows of different stacking aren't told apart.", "search": "The learned potential PET-MAD began 32 scans, and refined the lowest, which it also tried at 24 other places. Another learned potential climbed from 32 copies of the lowest tops. A second search began from a low pose of Ru(chd)(CO)2* that DFT had relaxed. DFT tried 3 of the lowest paths, and a lower one may exist. Moves between sites and conformers are taken to be faster than the step. One calculator jumped between all these structures, which is the likely cause of any warning on its trajectory's energy.", "known_errors": ["Against 15 barriers of small molecules on Ru, Rh, Ir and NiAl, derived from measurements (three are those of functionals that match molecular beams, one of them RPBE), the mean absolute error was 0.41 eV (46% of the mean size) in rev-vdW-DF2, 0.50 (55%) in r²SCAN+rVV10, 0.35 (39%) in optB88-vdW and 0.16 (18%) in RPBE. On average rev-vdW-DF2 put the 7 from the gas 0.56 eV (77%) too low, the 5 splittings on the surface 0.29 eV (31%) too low and the 3 recombinations 0.28 eV (22%) too high. In rev-vdW-DF2, 29 differences between them of over 0.2 eV (0.87 on average) were 58% off, and 86% had the right sign. So rev-vdW-DF2 missed our pass mark (0.2 eV and 25%, with differences under 50% off and 85% right in sign). RPBE met it. Trends between faces are barely tested. No measured case had a halogen, a precursor or a large ligand, or was on Mo or a silicide.", "In all 26 whole reactions that were checked against tabulated enthalpies (of metal halides, carbonyls and RuO₄), all four methods put the way from the gaseous precursor to the film too far uphill, by a mean 1.6 to 1.9 eV a molecule (47% to 57% of the mean size). Their spread doesn't show this error, and how it's shared among the steps is unknown.", "A random 162 steps were searched again on PET-MAD alone, about three times as hard and from another seed. In rev-vdW-DF2 its top was over 0.1 eV lower (about 14% of a typical barrier) in 24, and that much higher in 11. Only 10 of the lower ones were converged saddles that lead to the products, and those were at most 0.5 eV lower.", "As a test of the program alone, VASP made r²SCAN+rVV10 single points on the same structures for 1099 steps of smaller fragments without spin. Its barriers differed from our DFT code's by a mean 0.004 eV (0.6% of their mean size), and by at most 0.03."], "outcome": "The top is a saddle that was converged on DFT's forces, with a negative curvature along its mode. DFT relaxations from its two sides gave the structures before and after it. Those could stop at 0.05 eV/Å, so either may be a shelf and no true minimum.", "top_above_the_reactants_eV": {"rev-vdW-DF2": 0.89, "r²SCAN+rVV10": 0.97, "optB88-vdW": 0.99, "RPBE": 0.7, "range": "0.29 eV, 33% of their mean size (0.10 eV without RPBE)"}, "reaction_energy_eV": {"rev-vdW-DF2": -0.26, "r²SCAN+rVV10": -0.23, "optB88-vdW": -0.24, "RPBE": -0.54, "range": "0.31 eV, 98% of their mean size (0.03 eV without RPBE)", "signs": "agree"}, "rates": {"about": "By transition-state theory, at kT/h over the highest in free energy of the top and the two sides, with no tunnelling, diffusion or count of equivalent paths. Where two fragments meet, a constant is per site, and is to be multiplied by both coverages. The adsorbate's atoms vibrate harmonically on a rigid slab, with imaginary modes and those under 50 cm⁻¹ raised to that, which understates the entropy of what is loosely bound.", "°C": [200, 300, 400], "forward": {"rev-vdW-DF2_zero_point_change_to_the_top_eV": -0.14, "rev-vdW-DF2_prefactor_over_the_top_at_300_°C_per_s": "5.2e+13", "log10_rate_constant_per_s": {"rev-vdW-DF2": [5.7, 7.1, 8.2], "r²SCAN+rVV10": [4.8, 6.4, 7.5], "optB88-vdW": [4.6, 6.2, 7.4], "RPBE": [7.6, 8.8, 9.6], "range": [3.0, 2.6, 2.2], "range_without_RPBE": [1.1, 0.9, 0.8]}}, "backward": {"rev-vdW-DF2_zero_point_change_to_the_top_eV": -0.11, "rev-vdW-DF2_prefactor_over_the_top_at_300_°C_per_s": "9.7e+12", "log10_rate_constant_per_s": {"rev-vdW-DF2": [1.9, 3.9, 5.3], "r²SCAN+rVV10": [1.3, 3.4, 4.8], "optB88-vdW": [1.1, 3.2, 4.7], "RPBE": [0.9, 3.0, 4.6], "range": [1.0, 0.9, 0.7], "range_without_RPBE": [0.8, 0.7, 0.6]}}}, "in_rev-vdW-DF2": {"apart": {"Ru(chd)(CO)2*": "Ru to 5 Ru; C to 2 Ru; C to 1 Ru (×4); O to 1 Ru", "Ru(CO)2*": "Ru to 5 Ru; C to 1 Ru; C to 2 Ru", "chd*": "C to 1 Ru (×4)"}, "along_the_path": {"before": {"eV_against_the_top_on_the_structures_mesh": -0.43, "parting_Ru1–C2_Å": 2.47, "bonded": "Ru to 5 Ru; C to 1 Ru (×6)"}, "top": {"eV_against_the_top_on_the_structures_mesh": 0.0, "parting_Ru1–C2_Å": 3.04, "bonded": "Ru to 5 Ru; C to 2 Ru (×4); H to 1 Ru; C to 1 Ru"}, "after": {"eV_against_the_top_on_the_structures_mesh": -0.62, "parting_Ru1–C2_Å": 4.74, "bonded": "Ru to 5 Ru; C to 1 Ru (×3); C to 2 Ru (×2)"}}, "at_the_top": {"bonds_to_the_slab_Å": {"Ru1–Ru(s)": [2.58, 2.64, 2.77, 2.78, 2.81], "C2–Ru(s)": [2.31, 2.35], "C4–Ru(s)": [2.25, 2.46], "C6–Ru(s)": [2.25, 2.37], "C14–Ru(s)": [2.24, 2.34], "H15–Ru(s)": [2.02], "C18–Ru(s)": [2.04]}, "own_bonds_Å": {"C2–H3": 1.15, "C2–C4": 1.45, "C4–C6": 1.45, "C6–C8": 1.52, "C8–C11": 1.55, "C2–C14": 1.47, "C11–C14": 1.52, "C14–H15": 1.14, "Ru1–C16": 1.88, "C16–O17": 1.16, "Ru1–C18": 2.01, "C18–O19": 1.19}, "bader_charge_e": -0.83, "bader_charges_e": {"Ru1": 0.28, "C2": -0.17, "C4": -0.16, "C6": -0.19, "C8": 0.05, "C11": 0.06, "C14": -0.22, "C16": 0.84, "O17": -1.11, "C18": 0.68, "O19": -1.1}, "work_function_eV": {"clean": 4.87, "with_it": 4.73}, "d_band_centre_of_the_bonded_atoms_when_clean_eV": -1.43, "largest_move_of_a_slab_atom_Å": 0.12, "wavenumbers_cm-1": "81i 37 54 62 72 85 112 116 134 173 181 184 265 283 308 340 350 375 386 414 428 474 492 497 686 742 777 800 814 875 907 959 966 994 1009 1099 1115 1162 1176 1196 1230 1280 1290 1315 1354 1422 1436 1716 1922 2343 2495 2583 2810 2906 2917 2967 2988", "structure_Å": "Ru1 0.00 0.00 0.80; C2 -2.15 -2.03 1.51; H3 -1.51 -1.13 1.78; C4 -1.54 -3.35 1.52; H5 -0.43 -3.44 1.45; C6 -2.34 -4.50 1.86; H7 -1.73 -5.45 2.02; C8 -3.50 -4.40 2.85; H9 -3.15 -4.71 3.84; H10 -4.28 -5.12 2.56; C11 -4.09 -2.97 2.93; H12 -5.19 -3.01 2.90; H13 -3.81 -2.51 3.90; C14 -3.59 -2.04 1.82; H15 -3.99 -0.99 1.98; C16 -0.24 1.09 2.32; O17 -0.39 1.75 3.27; C18 1.52 -1.15 1.45; O19 1.67 -1.96 2.31; Ru(s) -0.72 0.98 -1.54; Ru(s) 0.62 -1.45 -1.52; Ru(s) -2.00 -1.24 -0.66; Ru(s) 1.26 2.05 -0.14; Ru(s) 2.61 -0.36 -0.09; Ru(s) -3.22 -3.52 0.04; Ru(s) -0.68 -3.70 -0.75; Ru(s) -1.95 -5.94 0.03; Ru(s) -4.56 -1.08 0.05"}}, "notes": ["Whatever has over nine atoms other than H is in a wider cell than the rest. Each energy is taken against its own cell's clean slab."], "run_times": ["a search for a fragment's poses with the learned potential PET-MAD (119 atoms): 858 s on 16 vCPUs (AMD EPYC).", "a search for a step's saddles with the learned potential PET-MAD, 2 runs (119 atoms): 2,983 to 3,809 s each on 16 vCPUs (Intel Xeon).", "rev-vdW-DF2 search for a saddle and its ends in our DFT code, with the learned potential PET-MAD choosing the steps, 2 runs (119 atoms): 2,614 to 5,156 s each on 16 vCPUs (AMD EPYC).", "rev-vdW-DF2 relaxation of a slab in our DFT code (100 atoms): 60 s on 16 vCPUs (AMD EPYC).", "rev-vdW-DF2 single point on a slab in our DFT code, with a search for lower electronic states, 3 runs (100 to 119 atoms): 44 to 1,010 s each on 16 vCPUs (AMD EPYC, Intel Xeon).", "r²SCAN+rVV10 single point on a slab in our DFT code, with a search for lower electronic states, 2 runs (100 to 119 atoms): 226 to 681 s each on 16 vCPUs (AMD EPYC, Intel Xeon).", "optB88-vdW single point on a slab in our DFT code, with a search for lower electronic states, 2 runs (100 to 119 atoms): 54 to 106 s each on 16 vCPUs (AMD EPYC, Intel Xeon).", "RPBE single point on a slab in our DFT code, with a search for lower electronic states, 2 runs (100 to 119 atoms): 53 to 59 s each on 16 vCPUs (AMD EPYC, Intel Xeon).", "searches for saddles and their ends with a learned potential, and not DFT (119 atoms): 41 s on one shared H100.", "rev-vdW-DF2 relaxation of a held top in our DFT code, with the learned potential PET-MAD choosing the steps (119 atoms): 251 s on 16 vCPUs (AMD EPYC).", "rev-vdW-DF2 force constants of an adsorbate by finite differences in our DFT code, 4 runs (119 atoms): 964 to 2,087 s each on 16 vCPUs (AMD EPYC, Intel Xeon)."]}